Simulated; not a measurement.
{"formula": "Rb2YCu3F12", "space_group": "C2", "property": "effective masses", "method": {"name": "r²SCAN without spin–orbit coupling or phonons, as the bare bands' conductivity masses, averaged over each edge's carriers at 300 K", "program": "The DFT code and BoltzTraP2 26.3.1"}, "notes": ["A carrier's mass is the harmonic mean over directions.", "The distance to the next band is the least at one k-point, among the states within 0.1 eV of the edge.", "The moments are held in their order, which a real crystal may have lost at 300 K. Another order, even of nearly the same energy, can halve or double a heavy mass.", "Values are capped at 50 mₑ. A heavier mass is only rough, and the interpolation's noise can make it far too light.", "The remaining notes are on the crystal's structure and ground state.", "r²SCAN can choose the wrong magnetic order, or give one to a crystal that really has none."], "caution": "Some of these results are doubtful; see the notes after them.", "structure": {"cell": {"a": 12.643, "b": 7.172, "c": 7.338, "beta": 122.64}, "sites": [["Rb", "4c", 0.1066, 0, 0.3843], ["Y", "2a", 0, 0.4909, 0], ["Cu", "2b", 0, 0.4835, 0.5], ["Cu", "4c", 0.2499, 0.2379, 0.999], ["F", "4c", 0.0908, 0.4839, 0.3522], ["F", "4c", 0.105, 0.2862, 0.6844], ["F", "4c", 0.1068, 0.6716, 0.6944], ["F", "4c", 0.127, 0.2527, 0.081], ["F", "4c", 0.1287, 0.7261, 0.0873], ["F", "4c", 0.2065, 0.9868, 0.9115]], "relaxed_in": "r²SCAN", "starting_structure": "a calculated one from the Alexandria database"}, "values": {"electron_mass_mₑ": 18, "electron_masses_by_direction_mₑ": {"at 6° from the normal to the ab plane": 8.9, "at 6° from a": 31, "along b": "over 50"}, "electron_density_of_states_mass_mₑ": 9.4, "effective_density_of_conduction_states_at_300_K_per_cm3": 7.2e+20, "distance_to_the_next_conduction_band_of_its_spin_eV": 0.31, "hole_mass_mₑ": 8.4, "hole_masses_by_direction_mₑ": {"at 27° from the normal to the ab plane": 3.8, "along b": 13, "at 7° from [10−1]": "over 50"}, "hole_density_of_states_mass_mₑ": 8.8, "effective_density_of_valence_states_at_300_K_per_cm3": 6.6e+20, "distance_to_the_next_valence_band_of_its_spin_eV": 0.07}, "ground_state": {"method": "r²SCAN", "program": "dft", "energy_above_hull_meV_per_atom": 58, "magnetic_order": "antiferromagnetic"}, "notes_on_the_results": {"notes": ["Electrons: 8.91 mₑ at 6° from the normal to the ab plane, 31.1 at 6° from a and 51 along b, with a harmonic mean of 18.3. Their density-of-states mass, with all bands and valleys, is 9.36 mₑ. At the edge's own wavevector, the next band of its spin lies 0.40 eV higher. Among the states within 0.1 eV of the edge, that vertical distance falls to about 0.31 eV.", "Holes: 3.78 mₑ at 27° from the normal to the ab plane, 13.4 along b and 53 at 7° from [10−1], with a harmonic mean of 8.37. Their density-of-states mass, with all bands and valleys, is 8.81 mₑ. At the edge's own wavevector, the next band of its spin lies 0.21 eV lower. Among the states within 0.1 eV of the edge, that vertical distance falls to about 0.07 eV.", "The gap of these bands, 0.38 eV, is well under HSE06's, 1.71, but HSE06 can overstate the gaps of such compounds, so either may be the nearer.", "The real crystal may be a metal, without these band edges.", "The magnetic cell is twice as large as the crystal's primitive cell. That folds the bands, so the next band can be the same one, brought from another wavevector.", "The remaining notes are on the crystal's structure and ground state.", "The crystal's relaxation began in space group R-3m with 18 atoms in the primitive cell, and didn't keep that symmetry.", "Against the structure on which the magnetic orders were first compared, the lowest one's relaxation strains the crystal by up to 4.2% and shifts atoms by up to 0.16 Å.", "Without a U, the gap in r²SCAN of a compound with moments on an open d shell can be several times too narrow."], "on_the_method": {"known_error": "We have no test on magnets or on bands as narrow as its electrons' and holes', whose masses depend strongly on the functional, and whose real carriers often hop as small polarons."}}, "run_times": {"this_property": ["r²SCAN single point with band energies, 5 runs (36 atoms, 200 k-points, spin-polarised): from 2.9 min (bands at 33 k-points) to 15 min (bands at 320 k-points) on 16 vCPUs (Intel Xeon), summing to 42 min.", "BoltzTraP2, band interpolation and Boltzmann transport (36 atoms, 10 bands, 228 irreducible k-points): 3 s on 4 vCPUs (AMD EPYC).", "Together these used 11 vCPU-hours."]}}